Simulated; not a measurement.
{"formula": "TiMoFe4", "space_group": "F-43m", "property": "orbital make-up of the electronic states", "method": {"name": "r²SCAN, with Löwdin's projections of the states", "program": "our DFT code", "known_error": "In our tests on 61 crystals, our DFT code and VASP agreed within 0.05 eV on a centre and 1 point on a share nine times in ten, but another choice of orbitals often changes a share by 10 to 60% of itself, and typically moves a centre by 0.1 eV, or by 0.3 for an early metal's d and 0.7 for a metal's p."}, "notes": ["Our DFT code projects the states on free atoms' orbitals, made orthogonal by Löwdin's method, and our own script averages over energy, so counts and shares are approximate.", "A shell's centre is the mean energy of the middle 80% of its filled states, over all its element's atoms, and its marks are the means around their 10% and 90% points. Its count includes its share of the bonds, so a formally empty shell has one too.", "Energies are from the Fermi level, and states are counted down to −12 eV, or −17 for Ti 3d and Mo 4d. A shell may have gaps between its marks, so its centre is a mean and needn't be a level. Weight in a distant band can pull a mark far out, and the centre too.", "Densities of states are of both spins, and are converged to about 5%, except beside narrow peaks and in dips. Those at the Fermi level are averaged over about 0.1 eV, so beside a steep edge they take in its tail.", "The rest of the states lies in shells that aren't named, such as most elements' outer s, or in no orbital, as between the atoms. Most metals' empty p shells aren't projected on, so their neighbours' counts and shares take in part of that weight.", "The remaining notes are on the crystal's structure and ground state.", "r²SCAN puts the magnetic metals Cr, Fe and Co too low in energy beside many of their compounds, so one that has been made can seem unstable, most of all where that element is among its competing phases.", "r²SCAN can give a metal moments that are too large, or that the real one lacks, and can choose the wrong order."], "values": {"filled_shells": {"Ti 3d": {"electrons_per_atom": 2.8, "centre_eV": -1.74, "lower_mark_eV": -4.1, "upper_mark_eV": -0.3}, "Mo 4d": {"electrons_per_atom": 5.5, "centre_eV": -2.05, "lower_mark_eV": -4.3, "upper_mark_eV": -0.3}, "Fe 3d": {"electrons_per_atom": 6.7, "centre_eV": -2.58, "lower_mark_eV": -4.5, "upper_mark_eV": -0.9}}, "states_at_the_fermi_level_per_eV_per_atom": 1.0, "mean_states_per_eV_per_atom_in_ranges_from_the_fermi_level": {"−1.5 to 0 eV": 1.31, "−0.3 to 0 eV": 1.04, "0 to 0.3 eV": 0.66, "0 to 1.5 eV": 0.88}, "shares_at_the_fermi_level_percent": {"Fe 3d": 40, "Mo 4d": 32, "Ti 3d": 17, "the rest": 11}, "states_at_the_fermi_level_per_eV_per_atom_of_its_element": {"Ti 3d": 1.0, "Mo 4d": 1.94, "Fe 3d": 0.6}}, "structure": {"cell": {"a": 6.801}, "sites": [["Ti", "4a", 0, 0, 0], ["Mo", "4c", 0.25, 0.25, 0.25], ["Fe", "16e", 0.6247, 0.6247, 0.6247]], "relaxed_in": "r²SCAN", "starting_structure": "a calculated one from the Alexandria database"}, "ground_state": {"method": "r²SCAN", "program": "our DFT code", "energy_above_hull_meV_per_atom": 123, "magnetic_order": "ferromagnetic"}, "notes_on_the_results": {"notes": ["Within 1.5 eV of the Fermi level the density of states, per eV and atom and averaged over about 0.1 eV, is highest (2.23) at −1.25 eV. It stays above half of that from −2.38 to −0.83 eV, which reaches beyond those 1.5 eV. Within 1.5 eV of the Fermi level it is lowest (0.47) at +1.35 eV."]}, "run_times": {"this_property": ["Our DFT code, r²SCAN single point with density of states (6 atoms, 9×9×9 k-mesh, 17×17×17 k-mesh for the density of states, spin-polarised): 70 s on 4 vCPUs (AMD EPYC)."]}}